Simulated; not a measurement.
{"what": "The passage of one Fe atom through graphene with a single C vacancy.", "series": ["Metals through graphene with a single C vacancy (the metal changes)", "Fe through openings in graphene (the opening changes)"], "method": "Plane-wave PAW DFT in our DFT code, with a smooth cutoff about 510 eV, Gaussian smearing of 0.05 eV, a dipole correction and a search for lower electronic states at each minimum and top. Structures, and every value that names no other method, are from r²SCAN+rVV10 on a shifted 2×2 k-mesh, at its own lattice constant. The values of HSE06+rVV10, rev-vdW-DF2, RPBE are single points at those structures, and not their own minima or saddles. HSE06's rVV10 has our DFT code's own fitted damping. RPBE has no dispersion. Each value under energies includes the change that r²SCAN+rVV10 gave on a shifted 4×4 k-mesh. The periodic cell is neutral, with one guest, and the sheet free-standing, with no substrate, metal film or field. Energies are static, with no zero-point or thermal terms, and with collinear spin and no spin–orbit coupling.", "search": "The learned potential PET-MAD-S 1.6 proposed the structures: it dropped the atom on up to ten spots of each face (or of one, where they're alike) and put it at 16 random places in the sheet, all within 2.3 Å of the defect's middle, and relaxed 12 ways through, of which 1 had its minima relaxed in DFT. The minima and tops given here were then relaxed in r²SCAN+rVV10, with every atom free and the cell fixed, the tops by a climbing elastic band. The atom was also dropped into the widest channel in r²SCAN+rVV10 itself. The path is the lowest over all those hops, which may be joined through copies by symmetry. Hops that looked far lower than the highest weren't climbed. No path was tried on which the atom stays behind in place of one of the sheet's, so a lower route may exist.", "lab_check": "The barriers are unchecked, as we found no measured one for a metal's passage through a known opening. Against related measurements, mostly on supported sheets or bulk crystals, r²SCAN+rVV10 missed two of our marks. Taking a top under the free atom's energy plus 0.3 eV as passable, it gave 4 of 5 reported outcomes (3 of them inferred with DFT's help), but not the only one that was blocked, Au at bilayer silica. For K on graphene it gave a binding 46% (0.46 eV) stronger, and a height just over 7% lower, than those on graphite, against marks of 25% and 7%. It met our marks on 6 bond lengths in graphene's holes (1.2% off on average; 4 are EXAFS fits of N-doped carbon powders) and on adatoms' sites and magnetism (5 of 6 right, but not Co's site).", "known_errors": "The search can miss a lower path or minimum. A second one, with other random starts and twice the effort, moved 5 of 58 random cases' barriers by over 0.1 eV: one down by 0.4 eV (53%), and four up by 8 to 14%. Another learned potential led DFT to a barrier over 0.1 eV lower in 2 of 27 (by 4 to 5%), and to such a deeper minimum in 1 of 28 (by 7% of its binding). Cells about twice as large moved 10 barriers by 0.05 eV on average (1.5% of their mean, but 45% of the smallest), and their binding energies by up to 7%, though the cases that depend most on the k-mesh weren't among them. In 4 cases VASP, on the same structures, differed by up to 0.02 eV in the barrier (at most 8%) and up to 0.13 eV in the binding energy (29% of that one).", "definitions": "A minimum counts if the guest has pulled none of the sheet's atoms from its place and lies within 3.1 Å of the defect's axis, or else only where no other was found. A landing is the lowest such one that an atom dropped from that side relaxed into, which can lie within the sheet, or at which the proposed paths stopped at over 0.5 Å from the middle on that side, if the way from there has the same top. A barrier is the path's top over that landing, so it leaves out the energy to get away again afterwards. The binding energy is the free atom's and the empty sheet's, less that of the deepest minimum that counts, which needn't lie on the path. A height is over the sheet's middle plane, as that lies about the atom. The solid metal is bcc Fe.", "doubts": ["Some of these results are doubtful; see the notes after them."], "empty_sheet": {"cell": "C71", "unstrained_lattice_constant_A": 2.455, "faces_are_alike": true, "widest_straight_channel_radius_to_the_nuclei_A": 1.4, "buckling_A": 0.01, "cell_moment_muB": {"r²SCAN+rVV10": 2.0, "HSE06+rVV10": 2.0, "rev-vdW-DF2": 1.87, "RPBE": 1.96}, "work_function_of_the_upper_face_eV": 4.51, "about": "This is the lowest form that was found from starts near the plain cut. One whose atoms have hopped to other sites could be lower.", "largest_move_as_the_opening_relaxed_A": 0.2}, "free_atom_moment_muB": {"r²SCAN+rVV10": 4.0, "HSE06+rVV10": 4.0, "rev-vdW-DF2": 4.0, "RPBE": 4.0}, "outcome": "In r²SCAN+rVV10 the opening holds the atom 6.0 eV more tightly than the perfect sheet does, so getting away costs more than passing.", "energies": {"barrier_from_above_eV": {"r²SCAN+rVV10": 2.53, "HSE06+rVV10": 2.82, "rev-vdW-DF2": 2.64, "RPBE": 2.71}, "binding_energy_eV": {"r²SCAN+rVV10": 6.63, "HSE06+rVV10": 5.65, "rev-vdW-DF2": 7.16, "RPBE": 6.26}, "top_over_the_free_atom_eV": {"r²SCAN+rVV10": -4.09, "HSE06+rVV10": -2.83, "rev-vdW-DF2": -4.52, "RPBE": -3.55}, "deepest_minimum_over_the_solid_metal_eV": {"r²SCAN+rVV10": -1.74}, "top_over_the_solid_metal_eV": {"r²SCAN+rVV10": 0.79}, "deepest_minimum_over_an_adatom_on_the_perfect_sheet_eV": {"r²SCAN+rVV10": -5.96, "HSE06+rVV10": -5.52, "rev-vdW-DF2": -6.62, "RPBE": -6.29}, "top_over_an_adatom_on_the_perfect_sheet_eV": {"r²SCAN+rVV10": -3.43, "HSE06+rVV10": -2.7, "rev-vdW-DF2": -3.98, "RPBE": -3.57}}, "agreement": {"barrier_from_above": "The 4 functionals span 0.29 eV (11% of r²SCAN+rVV10's value), and agree on the sign.", "binding_energy": "The 4 functionals span 1.51 eV (23% of r²SCAN+rVV10's value), and agree on the sign.", "top_over_the_free_atom": "The 4 functionals span 1.69 eV (41% of r²SCAN+rVV10's value), and agree on the sign."}, "rates": {"about": "log₁₀ of the passages a second of an atom at the upper landing, by Arrhenius's law with an assumed, and not calculated, attempt frequency of 10¹³ per second. It leaves out getting away on the far side, and the atom's leaving by easier ways.", "at_100_C": {"r²SCAN+rVV10": -21.2, "HSE06+rVV10": -25.1, "rev-vdW-DF2": -22.7, "RPBE": -23.6, "spread_in_decades": 3.9}, "at_400_C": {"r²SCAN+rVV10": -5.9, "HSE06+rVV10": -8.1, "rev-vdW-DF2": -6.8, "RPBE": -7.3, "spread_in_decades": 2.2}}, "landing_from_above": {"height_A": 1.11, "nearest_neighbours_A": {"C": [1.78, 1.78, 1.78]}, "guest_hirshfeld_moment_muB": 1.7, "guest_bader_charge_e": 0.81, "largest_move_of_a_sheet_atom_A": 0.51, "cell_moment_muB": {"r²SCAN+rVV10": 2.0, "HSE06+rVV10": 2.0, "rev-vdW-DF2": 0.0, "RPBE": 0.0}, "work_function_of_the_upper_face_eV": 4.05}, "top_of_the_path": {"height_A": 0.19, "nearest_neighbours_A": {"C": [1.68, 1.69, 1.69]}, "guest_hirshfeld_moment_muB": 1.19, "guest_bader_charge_e": 0.8, "largest_move_of_a_sheet_atom_A": 0.83, "cell_moment_muB": {"r²SCAN+rVV10": 1.0, "HSE06+rVV10": 1.0, "rev-vdW-DF2": 1.0, "RPBE": 1.0}, "about_the_moments": "On the finer k-mesh r²SCAN+rVV10 gives the cell 1.23 μB, so these moments, and the splitting of any levels, come partly from the coarser one.", "work_function_of_the_upper_face_eV": 4.64, "energy_of_bending_the_sheet_alone_eV": 1.55}, "path": {"about": "From above to below, in r²SCAN+rVV10, without the finer mesh. Energies count from the landing from above, and the images' include the smearing's entropy.", "steps": [{"minimum_eV": 0.0, "height_A": 1.11, "nearest_neighbours_A": {"C": [1.78, 1.78, 1.78]}}, {"hop": "climbed", "top_eV": 2.56, "images_height_A": [1.11, 0.19, -0.79, -1.0, -1.11], "images_eV": [0.11, 2.56, 0.84, 0.22, 0.11], "images_cell_moment_muB": [0.0, 1.0, 0.0, 0.0, 0.0]}, {"minimum_eV": 0.0, "height_A": -1.11, "nearest_neighbours_A": {"C": [1.78, 1.78, 1.78]}}], "crosses_this_far_from_the_axis_A": 0.0}, "structures": {"about": "Cartesian positions in Å, from r²SCAN+rVV10, of the guest and of 24 of the sheet's atoms about its way.", "cell": [[14.728, 0.0, 0.0], [-7.364, 12.755, 0.0], [0.0, 0.0, 14.0]], "empty": ["C 1.19 -0.51 0.00", "C -1.14 1.99 0.00", "C 0.15 1.29 0.00", "C -1.18 3.46 0.00", "C 1.15 -1.98 0.00", "C 2.40 -2.75 0.00", "C 2.46 0.05 0.00", "C 3.68 -0.68 0.00", "C 1.28 2.10 0.00", "C 2.53 1.46 0.00", "C 0.02 4.21 0.00", "C 1.25 3.53 0.00", "C 3.66 -2.09 0.00", "C 3.73 2.15 0.00", "C -3.73 -0.74 0.00", "C -3.72 -2.15 0.00", "C -2.50 -2.86 0.00", "C -2.50 -0.04 0.00", "C -1.37 -0.79 0.00", "C -3.65 2.10 0.00", "C -2.43 1.38 0.00", "C 0.00 -4.21 0.00", "C -1.28 -2.15 0.00", "C -0.02 -2.79 0.00"], "landing_from_above": ["Fe 0.00 0.01 1.37", "C 1.31 -0.76 0.43", "C -1.24 2.15 0.21", "C 0.00 1.52 0.41", "C -1.23 3.56 0.04", "C 1.24 -2.15 0.22", "C 2.46 -2.85 0.06", "C 2.47 0.00 0.23", "C 3.69 -0.71 0.08", "C 1.24 2.15 0.21", "C 2.47 1.43 0.18", "C 0.00 4.26 -0.01", "C 1.23 3.56 0.04", "C 3.69 -2.13 0.03", "C 3.68 2.13 0.03", "C -3.69 -0.71 0.08", "C -3.69 -2.13 0.03", "C -2.46 -2.85 0.06", "C -2.47 0.00 0.23", "C -1.31 -0.76 0.43", "C -3.68 2.13 0.04", "C -2.47 1.43 0.18", "C 0.00 -4.26 0.01", "C -1.24 -2.15 0.22", "C 0.00 -2.85 0.16"], "top_of_the_path": ["Fe 0.03 -0.01 0.56", "C 1.47 -0.85 0.70", "C -1.27 2.21 0.31", "C 0.00 1.67 0.52", "C -1.25 3.60 0.09", "C 1.28 -2.21 0.43", "C 2.49 -2.88 0.16", "C 2.56 -0.01 0.43", "C 3.74 -0.72 0.16", "C 1.27 2.21 0.36", "C 2.49 1.44 0.34", "C 0.00 4.28 0.02", "C 1.25 3.60 0.12", "C 3.71 -2.14 0.08", "C 3.69 2.13 0.10", "C -3.74 -0.72 0.08", "C -3.71 -2.14 0.02", "C -2.49 -2.88 0.12", "C -2.55 -0.01 0.31", "C -1.45 -0.83 0.52", "C -3.69 2.13 0.04", "C -2.48 1.43 0.25", "C 0.00 -4.26 0.10", "C -1.28 -2.21 0.36", "C 0.00 -2.87 0.34"]}, "notes_on_the_results": {"doubts": ["One end of the highest band was in another electronic state than its minimum, and 0.11 eV from it."]}, "run_times": ["relaxation with r²SCAN+rVV10 in our DFT code (2 atoms): 4 s on 8 vCPUs (AMD EPYC).", "starting structures, relaxed by the learned potential PET-MAD-S 1.6 (71 atoms): 60 s on 4 vCPUs (AMD EPYC).", "r²SCAN+rVV10 relaxations in our DFT code, with searches for lower electronic states, 17 runs (71 to 72 atoms): 144 to 460 s each on 16 vCPUs (AMD EPYC).", "a search for resting places and paths, by the learned potential PET-MAD-S 1.6 (72 atoms): 699 s on 8 vCPUs (AMD EPYC).", "r²SCAN+rVV10 climbing elastic band in our DFT code, with a search for lower electronic states at its top (72 atoms): 1,562 s on 16 vCPUs (AMD EPYC).", "single points in our DFT code, with searches for lower electronic states, by r²SCAN+rVV10, rev-vdW-DF2, RPBE, 4 runs (1 to 72 atoms): 231 to 795 s each on 16 vCPUs (AMD EPYC).", "HSE06+rVV10 single point in our DFT code, started from r²SCAN+rVV10's, with searches for lower electronic states, 4 runs (1 to 72 atoms): 28 to 51 s each on one H200.", "single points in our DFT code, with searches for lower electronic states, by r²SCAN+rVV10 (71 atoms): 149 s on 16 vCPUs (AMD EPYC).", "r²SCAN+rVV10 relaxation of the solid metal in our DFT code (1 atoms): 9 s on 8 vCPUs (AMD EPYC)."]}